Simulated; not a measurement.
{"formula": "Y4AsSe3", "space_group": "I4/mmm", "property": "optical response and colour of a metal", "method": {"name": "r²SCAN", "program": "dft", "known_error": "In our tests on 21 metals, its reflectance near 633 nm missed the measured one by 4 percentage points in the median, but by 19 to 28 in copper, TiN and AuAl₂, and in an earlier test by 38 in VN."}, "notes": ["The spectrum is that of independent particles, without local fields or spin–orbit coupling. The free electrons' damping isn't calculated, but taken as 0.1 eV. The transitions between bands are smeared by 0.1 eV, and their lifetimes, which would smooth peaks and dips, are left out.", "A reflectance is a flat surface's at normal incidence, and the colour is that of its mirror reflection in daylight. They and ε are means over polarisations. The film is free-standing and has that mean ε, and the sunlight is AM1.5G. The sphere is far smaller than the wavelength, and a value for a range is a mean over photon energy. The dip is the lowest clear local minimum from 390 to 750 nm, and its place is only rough.", "The lowest plasmon is taken as the first energy at which ε₁ rises through zero with an ε₂ under 2, or under 5 if that zero is sharp. The strongest peak of energy loss can lie far higher."], "values": {"unscreened_plasma_energy_of_free_electrons_eV": 5.1, "least_unscreened_plasma_energy_over_polarisations_eV": 3.74, "polarisation_of_plasmon_and_onset": "across c", "lowest_plasmon_eV": 2.16, "interband_onset_eV": null, "width_of_clear_window_above_plasmon_eV": 0.0, "reflectance_percent": {"450 nm": 14, "550 nm": 9, "633 nm": 54, "650 nm": 62}, "permittivity_at_633_nm": {"ε1": -1.9, "ε2": 1.5}, "dip_in_reflectance": {"wavelength_nm": 530, "reflectance_percent": 7}, "interband_ε2": {"0.5 eV": 44, "0.75 eV": 8.1, "1 eV": 3.0, "1.25 eV": 1.7, "1.5 eV": 1.3, "2 eV": 1.1, "3 eV": 2.5, "5 eV": 7.3}, "plasmonic_quality_−ε1/ε2_at_633_nm": 1.3, "colour_CIELAB": {"L*": 50, "a*": 45, "b*": 12, "C*": 47}, "sunlight_absorbed_by_an_opaque_piece_percent": 40, "daylight_through_a_10_nm_film_percent": 85, "width_of_hyperbolic_range_eV": 0.0, "absorption_of_a_small_sphere_in_water_um2_per_um3": {"400 to 700 nm": 29, "700 to 1350 nm": 15}, "mean_interband_ε2_from_800_to_2500_nm": 7.1}, "structure": {"cell": {"a": 5.771, "c": 11.581}, "sites": [["Y", "4c", 0, 0.5, 0], ["Y", "4e", 0, 0, 0.2417], ["As", "2a", 0, 0, 0], ["Se", "2b", 0, 0, 0.5], ["Se", "4d", 0, 0.5, 0.25]], "relaxed_in": "r²SCAN", "starting_structure": "a calculated one from the Materials Project"}, "ground_state": {"method": "r²SCAN", "program": "dft", "energy_above_hull_meV_per_atom": 2, "magnetic_order": "none"}, "notes_on_the_results": {"notes": ["The free electrons' plasma energy is 5.10 eV (5.7 across c and 3.7 along c). The plasmon is given for light polarised across c, where the crystal conducts best. With the transitions between bands, the lowest plasmon lies at 2.16 eV, where that polarisation's ε₁ rises through zero and ε₂, with the free electrons' part, is 1.3. By axis, the lowest plasmons are: 2.16 eV across c and 2.19 eV along c.", "Up to 8 eV, the mean ε₂ of the transitions between bands has a local peak of 8.6 at 6.2 eV. For light polarised across c, the ε₂ of the transitions between bands is already over 1 at 0.3 eV, the lowest energy that is looked at, so no onset is given. But it falls under 1 higher up. Counting only energies below 5 eV, it stays there longest from 1.15 eV, and that stretch ends at 2.02 eV. It is over 1 at the plasmon, so no clear window, in which it would stay under 1, opens there.", "At 633 nm, depending on the polarisation, it reflects 54% across c and 56% along c, a contrast of 2 points.", "Between 0.5 and 5 eV, a small sphere of it in water absorbs with its most prominent peak at 1.82 eV, where its cross-section for each volume is 123 μm² per μm³ and ε is −3.4 + 1.5i for the polarisation that absorbs most. The sphere's plasmon needs ε₁ near −3.5 and a small ε₂.", "From 7.26 eV to 7.43 eV, ε₁ is negative for one polarisation and positive for another. But to count as hyperbolic it has to be larger in size than ε₂ in both, and no such range is 0.05 eV wide. Within that stretch it comes nearest at 7.38 eV, where ε is −0.26 + 6.7i across c and 0.32 + 7.5i along c."]}, "run_times": {"this_property": ["r²SCAN single point with independent-particle optics (8 atoms, 392 k-points, 74 empty bands, k·p interpolation between the k-points): 23 min on 4 vCPUs (AMD EPYC)."]}}